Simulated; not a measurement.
{"formula": "V5Re4", "space_group": "I4/mmm", "property": "plasma frequency and Fermi velocity", "method": {"name": "r²SCAN", "program": "The DFT code and BoltzTraP2 26.3.1", "known_error": "In our tests on 28 metals, its plasma frequencies missed the measured ones by 13% in the median and were mostly too high, most of all in the magnets Fe and FeSn, at 1.7 and 2.6 times the measured."}, "notes": ["BoltzTraP2 interpolated the bands from 1011 irreducible k-points. The sums over the Fermi surface are at 300 K, without spin–orbit coupling. The plasma frequency is Drude's, unscreened. All electrons are taken to have one mean free path λ, which isn't calculated. Correlations that make electrons heavier are left out."], "structure": {"cell": {"a": 9.061, "c": 3.02}, "sites": [["V", "2a", 0, 0, 0], ["V", "8i", 0.3335, 0, 0], ["Re", "8h", 0.3342, 0.3342, 0]], "relaxed_in": "r²SCAN", "starting_structure": "a calculated one from the Alexandria database"}, "values": {"plasma_frequency_eV": 5.68, "rms_fermi_velocity_1e5_m_per_s": 6.02, "resistivity_times_mean_free_path_1e-16_ohm_m2": 9.75, "lowest_plasma_frequency_eV": 5.52, "highest_plasma_frequency_eV": 5.98, "resistivity_times_mean_free_path_along_best_axis_1e-16_ohm_m2": 8.62, "resistivity_times_mean_free_path_along_worst_axis_1e-16_ohm_m2": 10.4}, "ground_state": {"method": "r²SCAN", "program": "dft", "energy_above_hull_meV_per_atom": 45, "magnetic_order": "none"}, "notes_on_the_results": {"notes": ["The plasma frequency is 5.52 eV in the ab plane and 5.98 along c, with a root mean square of 5.68. On their own k-mesh, these sums have 0.47 states per eV and atom at the Fermi level.", "The resistivity times λ is 10.4 × 10⁻¹⁶ Ω m² in the ab plane and 8.62 along c, with a harmonic mean of 9.75."]}, "run_times": {"this_property": ["r²SCAN single point with band energies, 2 runs (9 atoms, 375 k-points): 13 s (bands at 78 k-points) and 19 s (bands at 165 k-points) on 4 vCPUs (Intel Xeon).", "r²SCAN single point with band energies, 5 runs (9 atoms, 375 k-points): from 8 s (bands at 320 k-points) to 29 s (bands at 1,011 k-points) on 16 vCPUs (Intel Xeon), summing to 84 s.", "BoltzTraP2, band interpolation and Boltzmann transport, 4 runs (9 atoms, 12 bands): from 8 s (78 irreducible k-points) to 14 s (1,011 irreducible k-points) on 4 vCPUs (AMD EPYC), summing to 44 s.", "Together these used 27 vCPU-minutes."]}}